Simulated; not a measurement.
{"formula": "YTaPd6", "space_group": "P4/mmm", "property": "relaxed structure and formation energy", "method": {"name": "r²SCAN", "program": "dft", "known_error": "On alloys and other crystals with few anions or none in our tests, it missed measured formation enthalpies by 0.05 eV per atom and volumes by 1.5% on average. Its competing phases and elements may have used any of our builds. Put on one zero, their energies agreed within 0.13 meV per atom in nine of ten, but about one magnetic run in fifty ended in another state."}, "notes": ["A learned potential took the relaxation's first steps, and DFT finished it. No distortion of lower symmetry was looked for, except any that an order of spins or orbitals brings, so the crystal may be unstable against one.", "The values with spin–orbit coupling rest on a further run, with no atom moved. All the others leave it out.", "The hull is built from a list of measured and predicted phases of these elements, in the same method. Most of those were relaxed by a learned potential and then loosely by DFT, which in a few left the potential's cell as it was.", "In our tests the cohesive energies of 22 transition metals missed by 0.4 eV per atom on average, and a compound carries its elements' errors in proportion.", "The states at the Fermi level are averaged over about 0.1 eV.", "A label such as Pd1 counts that element's sites, in the structure's order.", "The formation energy is relative to hcp Y (ferromagnetic in r²SCAN, unlike the real metal; the moments lower that metal by about 40 meV per Y atom), bcc Ta and fcc Pd (ferromagnetic in r²SCAN, unlike the real metal; the moments lower that metal by about 10 meV per Pd atom).", "Our list of phases has no other structure of this formula, so none was compared."], "structure": {"cell": {"a": 4.007, "c": 8.039}, "sites": [["Y", "1a", 0, 0, 0], ["Ta", "1b", 0, 0, 0.5], ["Pd", "1c", 0.5, 0.5, 0], ["Pd", "1d", 0.5, 0.5, 0.5], ["Pd", "4i", 0, 0.5, 0.2664]], "relaxed_in": "r²SCAN", "before_relaxation": {"source": "a calculated one from the Alexandria database", "space_group": "P4/mmm", "cell": {"a": 4.044, "c": 8.108}, "sites": [["Y", "1a", 0, 0, 0], ["Ta", "1b", 0, 0, 0.5], ["Pd", "1c", 0.5, 0.5, 0], ["Pd", "1d", 0.5, 0.5, 0.5], ["Pd", "4i", 0, 0.5, 0.2664]]}}, "values": {"formation_energy_eV_per_atom": -0.676, "energy_above_hull_meV_per_atom": 18, "cohesive_energy_eV_per_atom": 5.26, "band_gap_eV": 0.0, "states_at_fermi_level_per_eV_per_atom": 0.33, "unenhanced_sommerfeld_coefficient_mJ_per_K2_per_mol_of_atoms": 0.77, "density_g_per_cm3": 11.69, "volume_Å3_per_atom": 16.13, "magnetic_order": "none", "formation_energy_with_spin_orbit_eV_per_atom": -0.675, "band_gap_with_spin_orbit_eV": 0.0, "states_at_fermi_level_with_spin_orbit_per_eV_per_atom": 0.35, "dimensions_of_bonding": 3, "is_polar": false, "nearest_neighbours_Å": {"Pd–Pd": 2.75, "Ta–Pd": 2.75, "Y–Pd": 2.83}, "neighbours": {"Y": "12 Pd (4 at 2.83 and 8 at 2.93 Å) [cuboctahedron]", "Ta": "12 Pd (8 at 2.75 and 4 at 2.83 Å) [cuboctahedron]", "Pd1": "4 Y at 2.83 Å and 8 Pd at 2.93 Å [cuboctahedron]", "Pd2": "8 Pd at 2.75 Å and 4 Ta at 2.83 Å [cuboctahedron]", "Pd3": "2 Ta at 2.75 Å, 8 Pd (2 at 2.75, 4 at 2.83 and 2 at 2.93 Å) and 2 Y at 2.93 Å [cuboctahedron]"}, "lowest_mixture_of_other_formulas": [{"formula": "Y2TaPd9", "space_group": "P4/mmm", "share_of_atoms": 0.75, "formation_energy_eV_per_atom": -0.765, "structure_is_from": "Alexandria"}, {"formula": "TaPd3", "space_group": "I4/mmm", "share_of_atoms": 0.25, "formation_energy_eV_per_atom": -0.481, "structure_is_from": "the Materials Project"}], "energy_above_that_mixture_meV_per_atom": 18}, "notes_on_the_results": {"notes": ["No lower state came from starting with parallel spins."]}, "run_times": {"relaxation_and_ground_state": ["The learned potential PET-MAD, first guess at the structure, which DFT may not use (8 atoms): 12 s on 4 vCPUs (AMD EPYC).", "r²SCAN single point, 5 runs (8 atoms): from 9 s (294 k-points, light settings) to 14 s (648 k-points) on 4 vCPUs (AMD EPYC), summing to 64 s.", "r²SCAN relaxation (8 atoms, 294 k-points, 4 steps): 17 s on 4 vCPUs (AMD EPYC).", "r²SCAN single point with band energies (8 atoms, 384 k-points, bands at 160 k-points): 22 s on 4 vCPUs (AMD EPYC).", "r²SCAN single point with density of states (8 atoms, 144 k-points, 1,152-point k-mesh for the density of states): 21 s on 4 vCPUs (AMD EPYC).", "r²SCAN+SOC single point with density of states (8 atoms, 144 k-points, 1,152-point k-mesh for the density of states): 20 s on 16 vCPUs (AMD EPYC).", "Together these used 14 vCPU-minutes."]}}